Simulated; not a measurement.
{"formula": "Ge", "space_group": "P4_32_12", "property": "surface energy and band edges", "of": {"face": "(0 0 1)", "termination": "half a plane of Ge, with Ge at 1.75 Å, Ge at 3.52 Å, Ge at 5.29 Å and Ge at 7.06 Å beneath it as cut"}, "method": {"name": "r²SCAN on a slab, with HSE06 for the band edges that are marked so", "program": "dft", "known_error": "In our tests on ten faces, ionisation energies were on average 0.4 eV off in HSE06 and 0.8 in r²SCAN, and up to 1.1 and 1.7 too low (MgO), and seven faces' affinities 0.3 and 0.4 eV off on average, and up to 0.9 and 1.2; the surface energy is untested."}, "notes": ["The band edges are the crystal's own, and leave out the face's states in the gap.", "The cut leaves half of one plane on each side, and a face that ends in a whole plane can have very different values.", "The cut breaks 11.3 Ge–Ge (2.48 to 2.51 Å) bonds per nm², for the two new faces together.", "The slab is bare and stoichiometric. A learned potential (PET-OMat) chose its cut and starting positions, from which r²SCAN relaxed it, with its middle held. A reconstruction may have been missed.", "The remaining notes are on the crystal's structure and ground state.", "The measured crystal that matches it was made under high pressure, and may be only metastable at normal pressure.", "A real form can lie above another if it is made at high pressure or temperature. DFT can also misrank two forms, as r²SCAN puts rutile above anatase, and hcp Co above bcc."], "caution": "Some of these results are doubtful; see the notes after them.", "structure": {"cell": {"a": 5.948, "c": 7.09}, "sites": [["Ge", "4a", 0.0846, 0.0846, 0], ["Ge", "8b", 0.1272, 0.6692, 0.9944]], "relaxed_in": "r²SCAN", "starting_structure": "a measured one from the Crystallography Open Database", "slab": {"atoms": 72, "thickness_A": 21.3, "surface_cell": {"a": 8.41, "b": 8.41, "gamma": 90.0}}}, "values": {"surface_energy_J_per_m2": 1.01, "ionisation_energy_eV": 4.98, "electron_affinity_eV": 4.26, "ionisation_energy_hse06_eV": 5.03, "electron_affinity_hse06_eV": 4.09, "gap_at_face_eV": 0.57, "filled_surface_states_above_valence_top_eV": 0.14, "tensile_surface_stress_averaged_over_directions_N_per_m": 0.2, "outer_atoms_move_out_from_slab_middle_A": {"Ge": {"least": -0.34, "greatest": 0.29}}}, "measured": ["Measured on Ge (diamond structure, Fd-3m): electron affinity 4 eV (298 K).", "Measured on Ge (cubic, Fd-3m): electron affinity 4 eV.", "Measured on Ge (diamond, Fd-3m): electron affinity 4.13 eV (298 K).", "Measured on Ge (Fd-3m): ionisation energy 4.9 eV (photoemission threshold).", "Measured on Ge (Fd-3m): ionisation energy 4.74 eV (single crystal, cleaved surface after annealing at 450 K, p-type sample, photoelectric threshold).", "Measured on Ge (Fd-3m): surface energy 1.06 J/m² ({111} implied)."], "ground_state": {"method": "r²SCAN", "program": "dft", "energy_above_hull_meV_per_atom": 177, "magnetic_order": "none"}, "notes_on_the_results": {"notes": ["Relaxing forms new Ge–Ge bonds of 2.47 Å in place of severed ones.", "It moves Ge atoms by up to 1.3 Å, so the values are of a face that has rearranged, and may no longer end as it was cut.", "Another cut of this face gives 1.13 J/m².", "The remaining notes are on the crystal's structure and ground state.", "Another structure of this formula, a measured one (COD 9011999) in space group Fd-3m, lies 176 meV per atom below the crystal.", "At its size, the gap in r²SCAN is typically 20 to 40% too narrow, by our tests, and can be under half the real one."]}, "run_times": {"this_property": ["The learned potential PET-OMat, first guess at the structure, which DFT may not use (12 atoms): 8 s on 4 vCPUs (AMD EPYC).", "The learned potential PET-OMat, screening and relaxations of candidate slabs, 3 runs (at most 128 atoms): from 77 s (1 face) to 5.4 min (13 faces) on 16 vCPUs, summing to 8.0 min.", "r²SCAN relaxation in a fixed cell (36 atoms, 12 k-points, cell with vacuum, 7 steps): 4.7 min on 4 vCPUs (Intel Xeon Platinum 8375C).", "r²SCAN relaxation in a fixed cell (60 atoms, 12 k-points, cell with vacuum, 6 steps): 85 s on 16 vCPUs (AMD EPYC).", "r²SCAN single point, 4 runs: from 15 s (12 atoms, 160 k-points) to 3.2 min (60 atoms, 20 k-points, cell with vacuum) on 4 vCPUs, summing to 5.2 min.", "r²SCAN single point with band energies (60 atoms, 20 k-points, bands at 18 k-points, cell with vacuum): 2.4 min on 16 vCPUs (Intel Xeon).", "r²SCAN single point with band energies (12 atoms, 72 k-points, bands at 1 k-point): 8 s on 4 vCPUs (AMD EPYC 9R45).", "HSE06 single point with band energies (12 atoms, 64 k-points, bands at 4 k-points): 68 s on 16 vCPUs (AMD EPYC).", "r²SCAN single point with band energies (12 atoms, 64 k-points, bands at 1 k-point): 11 s on 4 vCPUs (AMD EPYC).", "r²SCAN single point with band energies, 4 runs (cell with vacuum): from 50 s (36 atoms, 20 k-points, bands at 22 k-points) to 2.6 min (72 atoms, 16 k-points, bands at 16 k-points) on 16 vCPUs, summing to 5.3 min.", "r²SCAN single point, 7 runs: from 12 s (12 atoms, 5×5×5 k-mesh) to 42 s (48 atoms, 4 k-points, cell with vacuum) on 4 vCPUs (AMD EPYC), summing to 2.9 min.", "r²SCAN single point, 8 runs (cell with vacuum): from 12 s (24 atoms, 25 k-points) to 79 s (72 atoms, 16 k-points) on 16 vCPUs (AMD EPYC), summing to 4.0 min.", "HSE06 single point, 5 runs (cell with vacuum): from 44 s (24 atoms, 9 k-points) to 1.8 min (36 atoms, 6 k-points) on 16 vCPUs (AMD EPYC), summing to 6.0 min.", "r²SCAN relaxation in a fixed cell, 8 runs (cell with vacuum): from 27 s (24 atoms, 16 k-points, 7 steps) to 97 s (72 atoms, 9 k-points, 9 steps) on 16 vCPUs (AMD EPYC), summing to 6.9 min.", "Together these used 10 vCPU-hours.", "These runs were for 5 cuts of its faces together."]}}